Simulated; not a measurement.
{"formula": "Y2CoMnO6", "space_group": "P2_1/c", "property": "refractive index and optical absorption", "method": {"name": "r²SCAN+U by independent particles, moved to HSE06's gap, without excitons, local fields, phonons or spin–orbit coupling", "program": "dft", "known_error": "We have no test on magnets, and in our tests on 54 other crystals with direct gaps over 1.2 eV, it missed the refractive index measured below the gap by 3% on average."}, "notes": ["In a magnet one shift for all transitions is crude, and those within an ion's own shell, which colour many such crystals, are missing.", "The onsets share the error of HSE06's gap. In our tests on 44 magnetic insulators of 3d metals, HSE06 missed the measured gap, mostly an edge of absorption, by 0.7 eV on average, and was usually too wide.", "Coordinates of k are in the reciprocal axes of the conventional cell.", "The remaining notes are on the crystal's structure and ground state.", "In our tests on oxides, the gap in r²SCAN with a U missed measured ones by 0.5 eV on average, and was about as often too wide as too narrow.", "r²SCAN+U can choose the wrong magnetic order, or give one to a crystal that really has none."], "values": {"refractive_index_at_long_wavelengths": 2.33, "electronic_permittivity": 5.41, "refractive_index_at_589_nm": 2.5, "refractive_index_at_589_nm_by_polarisation": {"at 14° from c": 2.47, "at 21° from a": 2.49, "along b": 2.54}, "birefringence_at_long_wavelengths": 0.052, "birefringence_at_589_nm": 0.07, "abbe_number": 7.8, "onset_of_direct_absorption_at_1_per_μm_eV": 3.04, "onset_above_band_gap_eV": 0.44, "onset_of_direct_absorption_at_10_per_μm_eV": 3.08, "direct_absorption_at_589_nm_per_μm": 0, "efficiency_of_an_ideal_solar_cell_0.5_μm_thick_by_direct_absorption_percent": 3.4}, "structure": {"cell": {"a": 5.243, "b": 5.577, "c": 9.138, "beta": 124.7}, "sites": [["Y", "4e", 0.2293, 0.0717, 0.749], ["Co", "2a", 0, 0, 0], ["Mn", "2d", 0.5, 0, 0.5], ["O", "4e", 0.1517, 0.1861, 0.4482], ["O", "4e", 0.2614, 0.7096, 0.4416], ["O", "4e", 0.368, 0.0378, 0.2592]], "relaxed_in": "r²SCAN+U (U = 2.3 eV on Co and 1.7 eV on Mn)", "starting_structure": "a calculated one from the Materials Project"}, "ground_state": {"method": "r²SCAN+U", "program": "dft", "energy_above_hull_meV_per_atom": 0, "magnetic_order": "ferromagnetic"}, "notes_on_the_results": {"notes": ["Every transition is moved up by 0.93 eV, which makes the least direct gap 3.04 eV, as in HSE06. The band gap in HSE06 is 2.60 eV, and without a phonon or the flip of a spin nothing is absorbed between the two.", "The transition across r²SCAN+U's least direct gap, at the zone-boundary point k = (0, 0.5, 0.5), is weak: its Kane energy 2|p|²/m is 0.84 eV, as a mean over polarisations. Several states lie at each end, and the Kane energy is summed over those at one end. The first transition at that point whose mean Kane energy is 1 eV or more lies 0.20 eV higher. But absorption is strong just above that gap, so the transition across the least direct gap doesn't describe the edge.", "The polarisations' onsets lie close together: their spread, from where one reaches 1 per μm to where all do, is 0.01 eV.", "Up to 10 eV, the mean ε₂, smoothed, has peaks of 6.9 at 3.3 eV, 3.0 at 4.3 eV, 4.1 at 5.5 eV and 5.7 at 9.2 eV.", "Sunlight (AM1.5G) offers 5.0 mA/cm² above the band gap of 2.60 eV, of which a film 500 nm thick on a mirror, with no reflection at its front, absorbs 1.6 by direct transitions. With only the radiative loss of a perfect absorber with that gap, a film's efficiency would be 3.4%."]}, "run_times": {"this_property": ["HSE06 single point with band energies (20 atoms, 36 k-points, bands at 6 k-points, spin-polarised): 12 min on 16 vCPUs (AMD EPYC).", "r²SCAN+U single point with independent-particle optics, 2 runs (20 atoms, 200 k-points, spin-polarised): 74 s (1 k-point for the optics, 68 empty bands) and 18 min (92 empty bands) on 16 vCPUs (AMD EPYC).", "Together these used 8.3 vCPU-hours."]}}